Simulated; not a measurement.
{"formula": "Ce2NbWN6", "space_group": "P2_1/c", "property": "plasma frequency and Fermi velocity", "method": {"name": "r²SCAN", "program": "The DFT code and BoltzTraP2 26.3.1", "known_error": "In our tests on 28 metals, its plasma frequencies missed the measured ones by 13% in the median and were mostly too high, most of all in the magnets Fe and FeSn, at 1.7 and 2.6 times the measured."}, "notes": ["BoltzTraP2 interpolated the bands from 237 irreducible k-points. The sums over the Fermi surface are at 300 K, without spin–orbit coupling. The plasma frequency is Drude's, unscreened. All electrons are taken to have one mean free path λ, which isn't calculated. Correlations that make electrons heavier are left out.", "Where Ce's 4f states lie at the Fermi level, their correlation can make the real velocity and plasma frequency far lower.", "The remaining notes are on the crystal's structure and ground state.", "r²SCAN leaves the 4f electron of trivalent Ce at the Fermi level, which can make an insulator a metal. A partly filled 4f shell has several states in r²SCAN, and a calculation can end in one that is up to 0.1 eV per atom above the lowest."], "values": {"plasma_frequency_eV": 2.22, "rms_fermi_velocity_1e5_m_per_s": 2.36, "resistivity_times_mean_free_path_1e-16_ohm_m2": 24.8, "lowest_plasma_frequency_eV": 2.08, "highest_plasma_frequency_eV": 2.29, "resistivity_times_mean_free_path_along_best_axis_1e-16_ohm_m2": 23.4, "resistivity_times_mean_free_path_along_worst_axis_1e-16_ohm_m2": 26.9}, "structure": {"cell": {"a": 5.552, "b": 5.66, "c": 9.655, "beta": 125.05}, "sites": [["Ce", "4e", 0.2555, 0.0499, 0.7497], ["Nb", "2a", 0, 0, 0], ["W", "2d", 0.5, 0, 0.5], ["N", "4e", 0.1648, 0.0239, 0.2537], ["N", "4e", 0.2486, 0.6949, 0.046], ["N", "4e", 0.3526, 0.2027, 0.0468]], "relaxed_in": "r²SCAN", "starting_structure": "a calculated one from the Alexandria database"}, "ground_state": {"method": "r²SCAN", "program": "dft", "energy_above_hull_meV_per_atom": 26, "magnetic_order": "none"}, "notes_on_the_results": {"notes": ["The plasma frequency is 2.29 eV at 17° from c, 2.28 along b and 2.08 at 17° from the normal to the bc plane, with a root mean square of 2.22. On their own k-mesh, these sums have 0.42 states per eV and atom at the Fermi level.", "The resistivity times λ is 23.4 × 10⁻¹⁶ Ω m² at 11° from the normal to the ab plane, 24.5 along b and 26.9 at 11° from a, with a harmonic mean of 24.8."]}, "run_times": {"this_property": ["r²SCAN single point with band energies, 3 runs (20 atoms, 200 k-points): from 29 s (bands at 88 k-points) to 48 s (bands at 237 k-points) on 16 vCPUs (Intel Xeon), summing to 1.9 min.", "BoltzTraP2, band interpolation and Boltzmann transport, 2 runs (20 atoms, 18 bands): 4 s (237 irreducible k-points) and 5 s (88 irreducible k-points) on 4 vCPUs (AMD EPYC).", "Together these used 32 vCPU-minutes."]}}